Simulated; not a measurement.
{"formula": "La8NTe3S3", "space_group": "R-3m", "property": "electric field gradients and quadrupole couplings", "method": {"name": "r²SCAN+rVV10", "program": "dft", "known_error": "In our tests on 74 crystals, none a known magnet or with a U, 83 quadrupole couplings lay typically 10% from the measured ones, but small ones can be far off, and in four salts with nearly degenerate d orbitals Fe's Mössbauer splittings were mostly 1.6 to 3 times too large."}, "notes": ["The gradients are for atoms at rest. Vzz is the tensor's principal value of largest size. A coupling is the size of eQVzz/h, for the isotope's tabulated quadrupole moment Q (Stone, IAEA, INDC(NDS)-0833, 2021). A site's number counts its element's sites in the structure's order.", "Spin–orbit coupling is left out, which can move the gradients at and beside Te. In our tests it moved some heavy elements' by next to nothing, and Bi's in Bi₂Se₃ by over half.", "The gradients are those of the magnetic state, whose order, uneven filling of the orbitals or slight distortion can give a site a gradient or an asymmetry that the structure's symmetry forbids. Where it makes a site's atoms differ, the largest is given. An NQR line leaves out the hyperfine field of that order, which would split it."], "caution": "Some of these results are doubtful; see the notes after them.", "values": {"sites": {"La1": {"Vzz_1e21_V_per_m2": 1.8, "asymmetry": 0.0, "isotope": "139La", "quadrupole_coupling_size_MHz": 8.94, "highest_NQR_line_MHz": 1.92}, "La2": {"Vzz_1e21_V_per_m2": 4.32, "asymmetry": 0.22, "isotope": "139La", "quadrupole_coupling_size_MHz": 21.5, "highest_NQR_line_MHz": 4.58}, "N": {"Vzz_1e21_V_per_m2": 0.06, "asymmetry": 0.0, "Vzz_axis": "along c", "isotope": "14N", "quadrupole_coupling_size_MHz": 0.029, "highest_NQR_line_MHz": 0.022}, "Te": {"Vzz_1e21_V_per_m2": -3.82, "asymmetry": 0.43}, "S": {"Vzz_1e21_V_per_m2": -0.92, "asymmetry": 0.3, "isotope": "33S", "quadrupole_coupling_size_MHz": 1.54, "highest_NQR_line_MHz": 0.782}}}, "structure": {"cell": {"a": 8.444, "c": 21.967}, "sites": [["La", "6c", 0, 0, 0.2633], ["La", "18h", 0.1509, 0.8491, 0.0652], ["N", "3a", 0, 0, 0], ["Te", "9d", 0.5, 0, 0.5], ["S", "9e", 0.5, 0, 0]], "relaxed_in": "r²SCAN+rVV10", "starting_structure": "a calculated one from the Alexandria database"}, "ground_state": {"method": "r²SCAN+rVV10", "program": "dft", "energy_above_hull_meV_per_atom": 78, "magnetic_order": "ferromagnetic", "kind_of_order_is_decided_in_this_method": false}, "notes_on_the_results": {"notes": ["At N, a coarser mesh of k-points changes the gradient by 12%.", "By Löwdin's projections, N's p orbital along the axis of Vzz holds 1.36 electrons, and the two across it 1.35 each on average. These counts move charge from anions to cations, so they compare only between sites with like neighbours, and to about 0.03 electron. In our tests an imbalance of under 0.2 electron followed the gradient poorly.", "At La1, La2, Te and S, a coarser mesh of k-points may change the gradient by up to a quarter, or by 0.04 × 10²¹ V/m² where it is small.", "The remaining notes are on the crystal's structure and ground state.", "The magnetic order is undecided, since a rougher run with opposed spins, which are slight within the atomic spheres, ended near or below parallel spins and wasn't followed up. DFT often gives a metal weak moments that the real one lacks, so this one's may not be real."]}, "run_times": {"this_property": ["r²SCAN+rVV10 single point with electric field gradients, 2 runs (15 atoms, spin-polarised): 26 s (6×6×6 k-mesh) and 55 s (432 k-points) on 16 vCPUs (AMD EPYC).", "r²SCAN+rVV10 single point (15 atoms, 6×6×6 k-mesh, spin-polarised): 65 s on 16 vCPUs (AMD EPYC).", "Together these used 39 vCPU-minutes."]}}